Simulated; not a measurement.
{"formula": "Ti2O3", "space_group": "P-1", "property": "vacancy", "of": {"defect": "Ti vacancy", "charge": 0}, "method": {"name": "r²SCAN+U (U = 1.4 eV on Ti) supercell, relaxed in a fixed cell", "program": "dft", "known_error": ""}, "notes": ["Those differ slightly, which adds to the error of any difference between the runs, and can by itself fail a check.", "Only the neutral defect was calculated, though in a crystal with a gap a charged one may cost less.", "An element's sites are numbered in the order in which the structure lists them.", "The remaining notes are on the crystal's structure and ground state.", "A real form can lie above another if it is made at high pressure or temperature. DFT can also misrank two forms, as r²SCAN puts rutile above anatase, and hcp Co above bcc.", "r²SCAN+U can choose the wrong magnetic order, or give one to a crystal that really has none.", "A U can give moments to a compound with one d electron that really has none, as it does the metal SrVO₃, and VO₂, whose ions really pair.", "With a U, an order of the d orbitals can distort a crystal far more than it really does."], "caution": "The crystal's structure or ground state is in some doubt; see the notes after the results.", "values": {"formation_energy_with_its_atom_put_in_its_element_eV": null, "element_as": null, "change_of_net_moment_muB": null}, "structure": {"cell": {"a": 5.151, "b": 5.219, "c": 5.5, "alpha": 118.08, "beta": 90.31, "gamma": 119.2}, "sites": [["Ti", "2i", 0.1432, 0.2901, 0.4471], ["Ti", "2i", 0.3527, 0.7088, 0.0561], ["O", "2i", 0.0566, 0.7963, 0.2407], ["O", "2i", 0.2418, 0.8114, 0.7491], ["O", "2i", 0.4601, 0.5027, 0.2542]], "relaxed_in": "r²SCAN+U (U = 1.4 eV on Ti)", "starting_structure": "a measured one from the Crystallography Open Database"}, "ground_state": {"method": "r²SCAN+U", "program": "dft", "energy_above_hull_meV_per_atom": 11, "magnetic_order": "antiferromagnetic", "kind_of_order_is_decided_in_this_method": false}, "notes_on_the_results": {"notes": ["Its energy isn't settled. The crystal itself has a lower form, into which the defect lets it relax. With the atom put back, the supercell of 80 atoms relaxes to 5 meV per atom under the crystal, or 0.40 eV in all. There O has moved furthest, by 0.13 Å, and to within 0.1 Å the space group is P-1. It changes how the orbitals are filled over 5.0 Å away, so the supercell has left the crystal's state. In a supercell of 80 atoms that repeats every 10.3 Å, the calculation gave 2.33 eV for the vacancy on Ti1, against Ti's fitted energy. The vacancy is set against the supercell relaxed without it, which lies 0.40 eV under the undistorted crystal. A lone vacancy's energy in this crystal may be very different, so nothing here counts as a value. A learned potential (PET-OMat) gave DFT its first guess. Five further starting structures for DFT, on one of the sites, had a new bond or two between the vacancy's anions, or one anion moved into the empty site. One of the second kind gave the lowest form. Its lead over the other forms may include the crystal's own gain. Such a starting structure might lower another site too.", "The remaining notes are on the crystal's structure and ground state.", "The crystal's structure is within 0.1 Å of space group C2/c.", "The crystal's relaxation began in space group R-3c with 10 atoms in the primitive cell, and didn't keep that symmetry.", "The crystal lies 11 meV per atom above another structure of this formula, one from OQMD in space group Immm.", "The magnetic order is undecided, since a last start reached a state below the one that is given, and no other orders were tried there.", "Relaxed from the opposed order's symmetrised structure and larger moments, the crystal reaches a state with parallel spins that lies 0.8 meV per Ti below the state that is given, with a gap of about 0.7 eV. So it would distort, and the values are the undistorted crystal's."]}, "run_times": {"this_property": ["The learned potential PET-OMat, relaxations of a supercell with a vacancy (79 atoms, 2 defect positions): 2.4 min on 16 vCPUs (AMD EPYC).", "r²SCAN+U relaxation in a fixed cell, 12 runs (79 atoms, 12 k-points, spin-polarised): from 7.5 min (17 steps) to 33 min (43 steps) on 16 vCPUs, summing to 2.8 h.", "r²SCAN+U relaxation in a fixed cell, 2 runs (79 atoms, 12 k-points, spin-polarised): 41 min (11 steps) and 95 min (20 steps) on 16 vCPUs (AMD EPYC).", "r²SCAN+U relaxation in a fixed cell, 2 runs (79 atoms, 12 k-points, spin-polarised): 78 min (9 steps) and 3.2 h (24 steps) on 32 vCPUs (AMD EPYC).", "r²SCAN+U single point, 2 runs (20 atoms, spin-polarised): 8 s (48 k-points) and 25 s (192 k-points) on 16 vCPUs.", "r²SCAN+U relaxation in a fixed cell, with its SCF unconverged, 2 runs (79 atoms, 12 k-points, spin-polarised): 12 to 14 min each on 16 vCPUs (AMD EPYC).", "r²SCAN+U relaxation in a fixed cell, 10 runs (12 k-points, spin-polarised): from 7.2 min (80 atoms, 14 steps) to 20 min (79 atoms, 37 steps) on 16 vCPUs (AMD EPYC), summing to 2.6 h.", "r²SCAN+U single point, 5 runs (48 k-points, spin-polarised): from 3.5 min (79 atoms) to 5.7 min (80 atoms) on 16 vCPUs (AMD EPYC), summing to 21 min.", "Together these used 282 vCPU-hours.", "Its runs, timed or not, include those on the perfect crystal, but not any shared ones behind its element's energy."]}}